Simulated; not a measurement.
{"formula": "TlGd2Cu3S5", "space_group": "Cmcm", "property": "relaxed structure and formation energy", "method": {"name": "r²SCAN", "program": "our DFT code", "known_error": "On compounds other than oxides and halides in our tests, it missed measured formation enthalpies by 0.06 eV per atom and volumes by 1.6% on average. Its competing phases and elements may have used any of our builds. Put on one zero, their energies agreed within 0.13 meV per atom in nine of ten, but about one magnetic run in fifty ended in another state."}, "notes": ["A learned potential took the relaxation's first steps, and DFT finished it. No distortion of lower symmetry was looked for, except any that an order of spins or orbitals brings, so the crystal may be unstable against one.", "The values with spin–orbit coupling rest on a further run, with no atom moved and the spins started along c. All the others leave it out. In our tests on six compounds, our DFT code and VASP differed by 0.01 eV per atom on average in the coupling's effect on the formation energy.", "The hull is built from a list of measured and predicted phases of these elements, in the same method. Most of those were relaxed by a learned potential and then loosely by DFT, which in a few left the potential's cell as it was.", "In our tests the cohesive energies of 22 transition metals missed by 0.4 eV per atom on average, and a compound carries its elements' errors in proportion.", "Without spin–orbit coupling, which lowers free atoms of Tl, Pb, Bi and Po, the cohesive energy is too high.", "A label such as Cu1 counts that element's sites, in the structure's order.", "Our list of phases has no other structure of this formula, so none was compared.", "Its gap is called direct or indirect in the zone of the magnetic cell, which is twice as large as the crystal's primitive cell and folds its bands.", "The gap in r²SCAN is typically 20 to 30% too narrow, by our tests.", "r²SCAN can choose the wrong magnetic order, or give one to a crystal that really has none."], "values": {"formation_energy_eV_per_atom": -1.254, "energy_above_hull_meV_per_atom": 13, "cohesive_energy_eV_per_atom": 4.58, "band_gap_eV": 1.59, "gap_is_direct": false, "least_direct_gap_eV": 1.71, "density_g_per_cm3": 6.38, "volume_Å3_per_atom": 20.59, "magnetic_order": "antiferromagnetic", "kind_of_order_is_decided_in_this_method": true, "net_moment_μB_per_formula_unit": 0.0, "formation_energy_with_spin_orbit_eV_per_atom": -1.238, "band_gap_with_spin_orbit_eV": 1.55, "dimensions_of_bonding": 3, "is_polar": false, "nearest_neighbours_Å": {"Cu–S": 2.33, "Gd–S": 2.68, "Tl–S": 3.26}, "neighbours": {"Tl": "8 S (2 at 3.26, 2 at 3.31 and 4 at 3.48 Å) and 2 Cu at 3.61 Å", "Gd": "6 S at 2.68 to 2.83 Å and 5 Cu (1 at 3.25, 2 at 3.31 and 2 at 3.32 Å) [GdS₆ octahedron]", "Cu1": "4 S (2 at 2.33 and 2 at 2.56 Å), 4 Gd at 3.32 Å and 2 Tl at 3.61 Å [CuS₄ tetrahedron, uneven bonds, angles 105 to 122°]", "Cu2": "4 S (2 at 2.33, 1 at 2.34 and 1 at 2.56 Å), 1 Cu at 2.60 Å and 3 Gd (1 at 3.25 and 2 at 3.31 Å) [CuS₄ tetrahedron, angles 106 to 116°]", "S1": "2 Cu at 2.33 Å (116° apart), 2 Gd at 2.68 Å and 2 Tl at 3.31 Å", "S2": "2 Cu at 2.33 Å (116° apart), 3 Gd (1 at 2.74 and 2 at 2.83 Å) and 1 Tl at 3.26 Å", "S3": "3 Cu (1 at 2.34 and 2 at 2.56 Å), 2 Gd at 2.72 Å and 2 Tl at 3.48 Å"}, "shortest_distances_of_other_pairs_Å": {"Tl–Tl": 3.95, "Gd–Gd": 3.95}, "lowest_mixture_of_other_formulas": [{"formula": "TlGd2CuS4", "space_group": "Cmcm", "share_of_atoms": 0.727, "formation_energy_eV_per_atom": -1.658, "structure_is_by_analogy": true}, {"formula": "Cu3S2", "space_group": "P-42_1m", "share_of_atoms": 0.227, "formation_energy_eV_per_atom": -0.267, "structure_is_by_analogy": true}, {"formula": "Cu", "share_of_atoms": 0.045}], "energy_above_that_mixture_meV_per_atom": 13}, "structure": {"cell": {"a": 3.95, "b": 13.812, "c": 16.604}, "sites": [["Tl", "4c", 0, 0.0701, 0.25], ["Gd", "8f", 0, 0.1921, 0.5933], ["Cu", "4c", 0, 0.3513, 0.25], ["Cu", "8f", 0, 0.4179, 0.538], ["S", "4c", 0, 0.7623, 0.25], ["S", "8f", 0, 0.1638, 0.0698], ["S", "8f", 0, 0.4404, 0.1148]], "relaxed_in": "r²SCAN", "before_relaxation": {"source": "a guess, made by putting other elements into another crystal's structure, and relaxing or resizing it with learned potentials", "space_group": "Cmcm", "cell": {"a": 3.956, "b": 13.96, "c": 16.534}, "sites": [["Tl", "4c", 0, 0.0695, 0.25], ["Gd", "8f", 0, 0.1913, 0.5931], ["Cu", "4c", 0, 0.3524, 0.25], ["Cu", "8f", 0, 0.4165, 0.5366], ["S", "4c", 0, 0.7649, 0.25], ["S", "8f", 0, 0.1646, 0.0708], ["S", "8f", 0, 0.4404, 0.113]]}}, "notes_on_the_results": {"notes": ["Through its 8 S, Tl shares faces with 2 Tl, edges with 6 Gd and 7 Cu, and corners with 6 Gd and 6 Cu. Through its 6 S, Gd shares edges with 3 Tl, 4 Gd and 5 Cu, and corners with 3 Tl, 1 Gd (Gd–S–Gd 153°) and 4 Cu. Through its 4 S, Cu1 shares edges with 3 Tl and 4 Gd, and corners with 2 Tl and 6 Cu (Cu–S–Cu 116 to 152°). Through its 4 S, Cu2 shares edges with 2 Tl, 3 Gd and 1 Cu, and corners with 2 Tl, 4 Gd and 4 Cu (Cu–S–Cu 116 to 152°).", "The formation energy is relative to hcp Tl, ferromagnetic hcp Gd, fcc Cu and orthorhombic S₈.", "The relaxed crystal is itself among the listed phases, one built by analogy with a form of TlEr₂Cu₃S₅."]}, "run_times": {"relaxation_and_ground_state": ["The learned potential PET-OMat, first guess at the structure, which DFT may not use (22 atoms): 7 s on 4 vCPUs (AMD EPYC).", "Our DFT code, r²SCAN single point, 8 runs (22 atoms, spin-polarised): from 33 s (20 k-points, light settings) to 56 s (24 k-points, light settings) on 4 vCPUs (Intel Xeon), summing to 5.6 min.", "Our DFT code, r²SCAN single point, 8 runs (44 atoms, spin-polarised, light settings): from 16 s (10 k-points) to 35 s (12 k-points) on 16 vCPUs (Intel Xeon), summing to 3.1 min.", "Our DFT code, r²SCAN relaxation, 4 runs (spin-polarised): from 34 s (22 atoms, 24 k-points, 8 steps) to 4.2 min (44 atoms, 48 k-points, 2 steps) on 16 vCPUs (Intel Xeon), summing to 7.0 min.", "Our DFT code, r²SCAN single point with band energies, 4 runs (44 atoms, spin-polarised): from 38 s (8 k-points, bands at 15 k-points) to 2.2 min (48 k-points, bands at 28 k-points) on 16 vCPUs (Intel Xeon), summing to 6.3 min.", "Our DFT code, r²SCAN+SOC single point with band energies (44 atoms, 8 k-points, bands at 15 k-points): 11 min on 16 vCPUs (Intel Xeon).", "Together these used 7.6 vCPU-hours."]}}